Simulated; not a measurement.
{"formula": "Rb4PbMg3F12", "space_group": "Im-3m", "property": "orbital make-up of the electronic states", "method": {"name": "r²SCAN, with Löwdin's projections of the states", "program": "our DFT code", "known_error": "In our tests on 61 crystals, our DFT code and VASP agreed within 0.05 eV on a centre and 1 point on a share nine times in ten, but another choice of orbitals often changes a share by 10 to 60% of itself, and typically moves a centre by 0.1 eV, or by 0.3 for an early metal's d and 0.7 for a metal's p."}, "notes": ["Our DFT code projects the states on free atoms' orbitals, made orthogonal by Löwdin's method, and our own script averages over energy, so counts and shares are approximate.", "A shell's centre is the mean energy of the middle 80% of its filled states, over all its element's atoms, and its marks are the means around their 10% and 90% points. Its count includes its share of the bonds, so a formally empty shell has one too.", "What a shell has below the lowest energy that is counted, as in the 2s bands of N, O and F, is left out, so its count can be short.", "Energies are from the valence-band top, and states are counted down to −12 eV, or −17 for Rb 4p and Pb 6s. A shell may have gaps between its marks, so its centre is a mean and needn't be a level. Weight in a distant band can pull a mark far out, and the centre too.", "The shares of the highest filled and the lowest empty state are means over any states that are degenerate with them. Those within 0.3 eV can differ, since a flatter band nearby can outweigh that state.", "The rest of the states lies in shells that aren't named, such as most elements' outer s, or in no orbital, as between the atoms. Most metals' empty p shells aren't projected on, so their neighbours' counts and shares take in part of that weight.", "These states are calculated without spin–orbit coupling, which would split Pb 6p and Rb 4p.", "The remaining notes are on the crystal's structure and ground state.", "Without spin–orbit coupling, the gap in r²SCAN of a halide of Tl or Pb is typically about 10% too narrow.", "With spin–orbit coupling a gap in r²SCAN is usually too narrow, so it needn't be nearer the real one than the gap without."], "values": {"filled_shells": {"Rb 4p": {"electrons_per_atom": 6.0, "centre_eV": -8.25, "lower_mark_eV": -8.5, "upper_mark_eV": -8.0}, "Pb 6s": {"electrons_per_atom": 1.8, "centre_eV": -3.95, "lower_mark_eV": -7.1, "upper_mark_eV": 0.0}, "Pb 6p": {"electrons_per_atom": 0.7, "centre_eV": -4.17, "lower_mark_eV": -6.9, "upper_mark_eV": -2.8}, "F 2p": {"electrons_per_atom": 5.8, "centre_eV": -2.46, "lower_mark_eV": -3.8, "upper_mark_eV": -1.5}}, "shares_within_0.3_eV_of_the_valence_band_top_percent": {"F 2p": 56, "Pb 6s": 39, "the rest": 5}, "shares_within_0.3_eV_of_the_conduction_band_bottom_percent": {"Pb 6p": 64, "F 2p": 10, "the rest": 26}, "shares_of_the_highest_filled_state_percent": {"F 2p": 56, "Pb 6s": 40, "the rest": 3}, "shares_of_the_lowest_empty_state_percent": {"Pb 6p": 62, "F 2p": 9, "the rest": 28}}, "structure": {"cell": {"a": 8.498}, "sites": [["Rb", "8c", 0.25, 0.25, 0.25], ["Pb", "2a", 0, 0, 0], ["Mg", "6b", 0, 0.5, 0.5], ["F", "12d", 0.25, 0, 0.5], ["F", "12e", 0.2768, 0, 0]], "relaxed_in": "r²SCAN", "starting_structure": "a calculated one from the Alexandria database"}, "ground_state": {"method": "r²SCAN", "program": "our DFT code", "energy_above_hull_meV_per_atom": 39, "magnetic_order": "none"}, "notes_on_the_results": {"notes": ["The highest energy at which Rb 4p holds most of the states is −7.98 eV, and the next band begins 0.95 eV above that."]}, "run_times": {"this_property": ["Our DFT code, r²SCAN single point with density of states (20 atoms, 4×4×4 k-mesh, 9×9×9 k-mesh for the density of states): 14 s on 16 vCPUs (Intel Xeon)."]}}